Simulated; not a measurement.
{"formula": "LaOCl", "space_group": "P4/nmm", "property": "relaxed structure and ground state", "method": {"name": "revPBE+D3", "program": "dft", "in_general": "The crystal is relaxed with density functional theory in a plane-wave PAW code, using revPBE+D3, with spin. That is revPBE, a GGA functional, with the D3(BJ) correction for dispersion forces. DFT starts from a learned potential's guess (PET-MAD or PET-OMat) where that lies near the starting structure, and from the starting structure too where the guess goes far. A few collinear magnetic orders are tried wherever a moment survives, and the relaxation keeps the starting symmetry unless such an order lowers it. All this is at 0 K, for perfectly ordered crystals, without zero-point energy, spin–orbit coupling or a Hubbard U."}, "values": {"volume_Å3_per_atom": 19.28, "density_g_per_cm3": 5.46, "formation_energy_eV_per_atom": -3.267, "band_gap_eV": 4.07, "least_direct_gap_eV": 4.07, "magnetic_order": "none"}, "structure": {"origin_choice": 2, "cell": {"a": 4.101, "c": 6.879}, "sites": [["La", "2c", 0.25, 0.25, 0.1769], ["O", "2a", 0.75, 0.25, 0], ["Cl", "2c", 0.25, 0.25, 0.6285]], "relaxed_in": "revPBE+D3", "starting_structure": "a measured one from the Crystallography Open Database", "before_relaxation": {"space_group": "P4/nmm", "origin_choice": 2, "cell": {"a": 4.12, "c": 6.883}, "sites": [["La", "2c", 0.25, 0.25, 0.1756], ["O", "2a", 0.75, 0.25, 0], ["Cl", "2c", 0.25, 0.25, 0.6299]]}}, "measured": ["Measured at 293 K: a = 4.120 Å and c = 6.883 Å (Maslen et al., Acta Crystallographica B, 1996; COD 2101549). The relaxed volume is 1.0% smaller. In the measured cell, the relaxed fractional coordinates put every atom within 0.01 Å of its measured place."], "notes_on_the_results": {"notes": ["Relaxed LaOCl: space group P4/nmm, 6 atoms in the primitive cell, 19.28 Å³ per atom, 5.46 g/cm³", "Neighbours: La has 4 O at 2.38 Å and 5 Cl (1 at 3.11 and 4 at 3.19 Å) [1 more Cl at 3.77 Å]. O has 4 La at 2.38 Å. Cl has 5 La (1 at 3.11 and 4 at 3.19 Å). The shortest La–La distance is 3.79 Å.", "Formation energy: −3.267 eV per atom, from double hcp La (space group P6_3/mmc), O₂ molecules and Cl₂ molecules.", "Magnetism: no moments survive from a start with parallel spins.", "Band gap (revPBE+D3): 4.07 eV, direct, at Γ. The valence bands are as high at a point near k = (0.22, 0, 0.5), to within 0.01 eV. Here k is in the reciprocal axes of the conventional cell."]}, "run_times": {"this_calculation": ["revPBE+D3 single point, 2 runs (6 atoms): 3 s (72 k-points, spin-polarised) and 4 s (384 k-points) on 4 vCPUs (AMD EPYC).", "revPBE+D3 relaxation (6 atoms, 72 k-points, 6 steps): 4 s on 4 vCPUs (AMD EPYC).", "revPBE+D3 single point with band energies, 2 runs (6 atoms, 72 k-points): 3 s (bands at 12 k-points) and 4 s (bands at 70 k-points) on 4 vCPUs (AMD EPYC).", "s-dftd3, D3 dispersion energies at several volumes (6 atoms): 1 s on 4 vCPUs (AMD EPYC).", "Together these used 76 vCPU-seconds."]}}